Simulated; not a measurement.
{"step": "CH2OH* → CH2* + OH*", "face": "Mo₃Si(110)", "about": "Part of a network of reactions for the thermal atomic layer deposition of Mo3Si on itself. The slab was cut from the crystal at rev-vdW-DF2's lattice (a = 4.891 Å), and is 6.7 Å thick, with its lowest 44% of atoms held and Si outermost. In rev-vdW-DF2 it had the lowest surface energy of 15 endings of 5 low-index faces that aren't polar, each in its smallest cell, at chemical potentials midway between those of the film's equilibria with its two neighbouring solids. In rev-vdW-DF2's tests of this slab with Cl, CO and an adatom, a finer k-mesh than the energies' moved an energy of adsorption by up to 0.008 eV (0.5%), a wider cell (where the site was the same) by 0.005 eV (0.3%), and more held layers by 0.05 eV (3.1%), where the percentages are of those energies' mean size.", "method": "Plane-wave PAW DFT in our DFT code. rev-vdW-DF2 made the structures and vibrations, from starts that learned potentials proposed, and r²SCAN+rVV10, optB88-vdW and RPBE are single points on those structures. optB88-vdW is close kin to rev-vdW-DF2, so their agreement shows little, and RPBE has no dispersion, so it binds large fragments too weakly. A star marks what is adsorbed. Each fragment is alone in its cell on a clean face, where a film that grows is crowded and rough. Energies are electronic, with no zero-point energy unless they say so. The slab is Mo48Si24, with its lowest 32 atoms held, in a cell of 1.35 nm² by 22.5 Å, with a dipole correction. Its k-mesh is 2×2 shifted for structures and 3×3 shifted for energies, which are extrapolated from a Gaussian smearing of 0.2 eV. Each energy had a search for lower electronic states. rev-vdW-DF2's also tested for a magnet, and the other methods have spin only where it found one. Wavenumbers are with the slab held still, so by the reduced mass the stretch of a bond to one of its atoms is too low, by up to about half where that atom is much the lighter. Reactants and products are each at their lowest found, and apart, from runs that aren't among those timed here. Atoms count as bonded within 1.22 times the sum of their covalent radii plus 0.1 Å, and hollows of different stacking aren't told apart.", "search": "The learned potential PET-MAD began 18 scans and 40 guesses with the bonds half made, and refined the lowest, which it also tried at 24 other places. Another learned potential climbed from 32 copies of the lowest tops. DFT tried 2 of the lowest paths, and a lower one may exist. Moves between sites and conformers are taken to be faster than the step. One calculator jumped between all these structures, which is the likely cause of any warning on its trajectory's energy.", "known_errors": ["Against 15 barriers of small molecules on Ru, Rh, Ir and NiAl, derived from measurements (three are those of functionals that match molecular beams, one of them RPBE), the mean absolute error was 0.41 eV (46% of the mean size) in rev-vdW-DF2, 0.50 (55%) in r²SCAN+rVV10, 0.35 (39%) in optB88-vdW and 0.16 (18%) in RPBE. On average rev-vdW-DF2 put the 7 from the gas 0.56 eV (77%) too low, the 5 splittings on the surface 0.29 eV (31%) too low and the 3 recombinations 0.28 eV (22%) too high. In rev-vdW-DF2, 29 differences between them of over 0.2 eV (0.87 on average) were 58% off, and 86% had the right sign. So rev-vdW-DF2 missed our pass mark (0.2 eV and 25%, with differences under 50% off and 85% right in sign). RPBE met it. Trends between faces are barely tested. No measured case had a halogen, a precursor or a large ligand, or was on Mo or a silicide.", "A random 162 steps were searched again on PET-MAD alone, about three times as hard and from another seed. In rev-vdW-DF2 its top was over 0.1 eV lower (about 14% of a typical barrier) in 24, and that much higher in 11. Only 10 of the lower ones were converged saddles that lead to the products, and those were at most 0.5 eV lower.", "As a test of the program alone, VASP made r²SCAN+rVV10 single points on the same structures for 1099 steps of smaller fragments without spin. Its barriers differed from our DFT code's by a mean 0.004 eV (0.6% of their mean size), and by at most 0.03."], "outcome": "The top is a saddle that was converged on DFT's forces, with a negative curvature along its mode. DFT relaxations from its two sides gave the structures before and after it. Those could stop at 0.05 eV/Å, so either may be a shelf and no true minimum.", "top_above_the_reactants_eV": {"rev-vdW-DF2": 0.5, "r²SCAN+rVV10": 0.58, "optB88-vdW": 0.47, "RPBE": 0.5, "range": "0.11 eV, 21% of their mean size (0.11 eV without RPBE)"}, "reaction_energy_eV": {"rev-vdW-DF2": -0.77, "r²SCAN+rVV10": -0.77, "optB88-vdW": -0.81, "RPBE": -0.84, "range": "0.07 eV, 9% of their mean size (0.04 eV without RPBE)", "signs": "agree"}, "rates": {"about": "By transition-state theory, at kT/h over the highest in free energy of the top and the two sides, with no tunnelling, diffusion or count of equivalent paths. Where two fragments meet, a constant is per site, and is to be multiplied by both coverages. The adsorbate's atoms vibrate harmonically on a rigid slab, with imaginary modes and those under 50 cm⁻¹ raised to that, which understates the entropy of what is loosely bound.", "°C": [200, 300, 400], "forward": {"rev-vdW-DF2_zero_point_change_to_the_top_eV": -0.09, "rev-vdW-DF2_prefactor_over_the_top_at_300_°C_per_s": "7.0e+12", "log10_rate_constant_per_s": {"rev-vdW-DF2": [8.4, 9.3, 9.8], "r²SCAN+rVV10": [7.6, 8.6, 9.2], "optB88-vdW": [8.7, 9.5, 10.1], "RPBE": [8.4, 9.2, 9.8], "range": [1.1, 0.9, 0.9], "range_without_RPBE": [1.1, 0.9, 0.9]}}, "backward": {"rev-vdW-DF2_zero_point_change_to_the_top_eV": 0.02, "rev-vdW-DF2_prefactor_over_the_top_at_300_°C_per_s": "2.3e+12", "log10_rate_constant_per_s": {"rev-vdW-DF2": [-1.3, 1.1, 2.7], "r²SCAN+rVV10": [-2.2, 0.4, 2.1], "optB88-vdW": [-1.5, 0.9, 2.6], "RPBE": [-2.1, 0.4, 2.2], "range": [0.9, 0.7, 0.6], "range_without_RPBE": [0.9, 0.7, 0.6]}}}, "in_rev-vdW-DF2": {"apart": {"CH2OH*": "C to 1 Si; O to 1 Mo", "CH2*": "C to 1 Mo and 1 Si", "OH*": "O to 1 Si"}, "along_the_path": {"before": {"eV_against_the_top_on_the_structures_mesh": -0.14, "parting_C1–O4_Å": 1.56, "bonded": "C to 1 Mo; O to 1 Si"}, "top": {"eV_against_the_top_on_the_structures_mesh": 0.0, "parting_C1–O4_Å": 1.92, "bonded": "C to 1 Mo; O to 1 Si"}, "after": {"eV_against_the_top_on_the_structures_mesh": -0.91, "parting_C1–O4_Å": 2.94, "bonded": "C to 1 Mo and 1 Si; O to 1 Mo and 1 Si"}}, "at_the_top": {"bonds_to_the_slab_Å": {"C1–Mo(s)": [2.12], "O4–Si(s)": [1.78]}, "own_bonds_Å": {"C1–H2": 1.09, "C1–H3": 1.1, "O4–H5": 0.98}, "bader_charge_e": -0.78, "bader_charges_e": {"C1": -0.22, "H2": 0.06, "H3": 0.04, "O4": -1.22, "H5": 0.56}, "work_function_eV": {"clean": 4.7, "with_it": 4.45}, "d_band_centre_of_the_bonded_atoms_when_clean_eV": -0.28, "largest_move_of_a_slab_atom_Å": 0.18, "wavenumbers_cm-1": "333i 113 155 181 460 479 571 605 833 912 1067 1314 2975 3075 3587", "structure_Å": "C1 0.00 0.00 1.55; H2 -0.44 -0.61 2.35; H3 0.84 0.61 1.92; O4 -1.27 1.41 1.83; H5 -0.78 2.22 2.09; Mo(s) 0.03 -0.54 -0.50; Si(s) -1.64 1.36 0.09"}}, "run_times": ["a search for a fragment's poses with the learned potential PET-MAD (77 atoms): 190 s on 16 vCPUs (AMD EPYC).", "a search for a step's saddles with the learned potential PET-MAD (77 atoms): 1,556 s on 16 vCPUs (AMD EPYC).", "rev-vdW-DF2 search for a saddle and its ends in our DFT code, with the learned potential PET-MAD choosing the steps (77 atoms): 710 s on 16 vCPUs (AMD EPYC).", "rev-vdW-DF2 relaxation of a slab in our DFT code (72 atoms): 31 s on 16 vCPUs (AMD EPYC).", "rev-vdW-DF2 single point on a slab in our DFT code, with a search for lower electronic states, 3 runs (72 to 77 atoms): 19 to 340 s each on 16 vCPUs (AMD EPYC).", "r²SCAN+rVV10 single point on a slab in our DFT code, with a search for lower electronic states, 2 runs (72 to 77 atoms): 95 to 267 s each on 16 vCPUs (AMD EPYC).", "optB88-vdW single point on a slab in our DFT code, with a search for lower electronic states, 2 runs (72 to 77 atoms): 30 to 85 s each on 16 vCPUs (AMD EPYC).", "RPBE single point on a slab in our DFT code, with a search for lower electronic states, 2 runs (72 to 77 atoms): 39 to 56 s each on 16 vCPUs (AMD EPYC).", "searches for saddles and their ends with a learned potential, and not DFT (77 atoms): 21 s on one shared H100.", "rev-vdW-DF2 force constants of an adsorbate by finite differences in our DFT code (77 atoms): 623 s on 16 vCPUs (AMD EPYC)."]}